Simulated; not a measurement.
{"formula": "ScTiN2", "space_group": "P4/mmm", "property": "surface energy and work function", "of": {"face": "(1 1 0)", "termination": "ScTiN2, with ScTiN2 at 2.18 Å beneath it as cut"}, "method": {"name": "r²SCAN on a slab", "program": "dft", "known_error": "In our r²SCAN tests, work functions were 0.2 eV too low on average and up to 0.7 (37 faces of 16 crystals), and five elements' mean surface energies within 21% of measurement; compounds' are untested."}, "notes": ["The surface stress is rough: in our test on one face of a metal, it went from 0.8 to 1.9 N/m with the mesh and the thickness.", "The slab is bare and stoichiometric. A learned potential (PET-OMat) chose its cut and starting positions, from which r²SCAN relaxed it. A reconstruction may have been missed, and no other thickness was tried."], "values": {"surface_energy_J_per_m2": 1.3, "work_function_eV": 2.41, "tensile_surface_stress_averaged_over_directions_N_per_m": 3.4, "outer_atoms_move_out_from_slab_middle_A": {"Ti": -0.2, "N": -0.02, "Sc": 0.02}}, "structure": {"cell": {"a": 3.084, "c": 4.347}, "sites": [["Sc", "1a", 0, 0, 0], ["Ti", "1d", 0.5, 0.5, 0.5], ["N", "1b", 0, 0, 0.5], ["N", "1c", 0.5, 0.5, 0]], "relaxed_in": "r²SCAN", "starting_structure": "a calculated one from the Open Quantum Materials Database", "slab": {"atoms": 28, "thickness_A": 15.3, "surface_cell": {"a": 4.35, "b": 4.36, "gamma": 90.0}}}, "ground_state": {"method": "r²SCAN", "program": "dft", "energy_above_hull_meV_per_atom": 37, "magnetic_order": "none"}, "notes_on_the_results": {"notes": ["The cut breaks 21.1 Sc–Ti (3.08 Å), 10.5 Sc–N (2.18 Å), 10.5 Sc–Sc (3.08 Å), 10.5 Ti–N (2.18 Å) and 10.5 Ti–Ti (3.08 Å) bonds per nm², for the two new faces together.", "The remaining notes are on the crystal's structure and ground state.", "The crystal lies 37 meV per atom above another structure of this formula, one from Alexandria in space group R-3m."]}, "run_times": {"this_property": ["The learned potential PET-OMat, first guess at the structure, which DFT may not use (4 atoms): 10 s on 4 vCPUs (AMD EPYC).", "The learned potential PET-OMat, screening and relaxations of candidate slabs, 3 runs (at most 112 atoms): from 34 s (1 face) to 74 s (12 faces) on 16 vCPUs (AMD EPYC), summing to 2.4 min.", "r²SCAN relaxation in a fixed cell, 3 runs (cell with vacuum, 5 steps): from 19 s (28 atoms, 81 k-points) to 28 s (16 atoms, 144 k-points) on 16 vCPUs (Intel Xeon), summing to 72 s.", "r²SCAN single point, 3 runs: from 13 s (8 atoms, 2,574 k-points) to 31 s (28 atoms, 169 k-points, cell with vacuum) on 16 vCPUs, summing to 73 s.", "r²SCAN single point, 3 runs: from 11 s (4 atoms, 4,860 k-points) to 45 s (16 atoms, 324 k-points, cell with vacuum) on 4 vCPUs (Intel Xeon), summing to 84 s.", "Together these used 84 vCPU-minutes.", "These runs were for 3 cuts of its faces together."]}}